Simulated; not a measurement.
{"formula": "SrRh2Sn", "space_group": "P6_3/mmc", "property": "relaxed structure and formation energy", "method": {"name": "r²SCAN", "program": "dft", "known_error": "On alloys and other crystals with few anions or none in our tests, it missed measured formation enthalpies by 0.05 eV per atom and volumes by 1.5% on average. Its competing phases and elements may have used any of our builds. Put on one zero, their energies agreed within 0.13 meV per atom in nine of ten, but about one magnetic run in fifty ended in another state."}, "notes": ["The values with spin–orbit coupling rest on a further run, with no atom moved. All the others leave it out.", "The hull is built from a list of measured and predicted phases of these elements, in the same method. Most of those were relaxed by a learned potential and then loosely by DFT, which in a few left the potential's cell as it was.", "In our tests the cohesive energies of 22 transition metals missed by 0.4 eV per atom on average, and a compound carries its elements' errors in proportion.", "The states at the Fermi level are averaged over about 0.1 eV.", "The formation energy is relative to fcc Sr (ferromagnetic in r²SCAN, unlike the real metal; the moments lower that metal by about 8 meV per Sr atom), fcc Rh and grey Sn.", "Our list of phases has no other structure of this formula, so none was compared.", "r²SCAN puts grey tin, the reference for Sn, about 0.1 eV per atom too far below white tin, the metal (against the real difference in Mehl et al., arXiv:2010.07168). So a metal's formation energy can be about 0.1 eV too high for each Sn atom, as our fit to measured intermetallics also finds, with a wide scatter. That changes its energy above the hull only where elemental Sn is a competing phase."], "values": {"formation_energy_eV_per_atom": -0.49, "energy_above_hull_meV_per_atom": 70, "cohesive_energy_eV_per_atom": 4.47, "band_gap_eV": 0.0, "states_at_fermi_level_per_eV_per_atom": 0.34, "unenhanced_sommerfeld_coefficient_mJ_per_K2_per_mol_of_atoms": 0.8, "density_g_per_cm3": 7.47, "volume_Å3_per_atom": 22.9, "magnetic_order": "none", "formation_energy_with_spin_orbit_eV_per_atom": -0.487, "band_gap_with_spin_orbit_eV": 0.0, "states_at_fermi_level_with_spin_orbit_per_eV_per_atom": 0.35, "dimensions_of_bonding": 3, "is_polar": false, "nearest_neighbours_Å": {"Rh–Sn": 2.65, "Sr–Rh": 3.12}, "neighbours": {"Sr": "8 Rh (2 at 3.12 and 6 at 3.34 Å) and 6 Sn at 3.68 Å", "Rh": "3 Sn at 2.65 Å, 3 Rh at 2.79 Å and 4 Sr (1 at 3.12 and 3 at 3.34 Å)", "Sn": "6 Rh at 2.65 Å and 6 Sr at 3.68 Å [distorted icosahedron]"}, "lowest_mixture_of_other_formulas": [{"formula": "Sr4Rh9Sn5", "space_group": "R-3m", "share_of_atoms": 0.818, "formation_energy_eV_per_atom": -0.581, "structure_is_from": "our own calculations"}, {"formula": "Sr2Rh2Sn", "space_group": "C2/c", "share_of_atoms": 0.114, "formation_energy_eV_per_atom": -0.575, "structure_is_from": "OQMD"}, {"formula": "SrRh2", "space_group": "Fd-3m", "share_of_atoms": 0.068, "formation_energy_eV_per_atom": -0.278, "structure_is_from": "the Materials Project"}], "energy_above_that_mixture_meV_per_atom": 70}, "structure": {"cell": {"a": 4.501, "c": 10.441}, "sites": [["Sr", "2c", "1/3", "2/3", 0.25], ["Rh", "4f", "1/3", "2/3", 0.5492], ["Sn", "2a", 0, 0, 0]], "relaxed_in": "r²SCAN", "before_relaxation": {"source": "a calculated one from the Alexandria database", "space_group": "P6_3/mmc", "cell": {"a": 4.529, "c": 10.441}, "sites": [["Sr", "2c", "1/3", "2/3", 0.25], ["Rh", "4f", "1/3", "2/3", 0.5532], ["Sn", "2a", 0, 0, 0]]}}, "notes_on_the_results": {"notes": ["DFT reaches this structure both by itself and after a learned potential has taken the relaxation's first steps. No distortion of lower symmetry was looked for, except any that an order of spins or orbitals brings, so the crystal may be unstable against one.", "No lower state came from starting with parallel spins."]}, "run_times": {"relaxation_and_ground_state": ["The learned potential PET-MAD, first guess at the structure, which DFT may not use (8 atoms): 9 s on 4 vCPUs (AMD EPYC).", "r²SCAN single point, 6 runs (8 atoms): from 7 s (256 k-points, light settings) to 14 s (256 k-points, spin-polarised, light settings) on 4 vCPUs (AMD EPYC), summing to 66 s.", "r²SCAN relaxation, 2 runs (8 atoms): 10 s (108 k-points, 4 steps) and 32 s (256 k-points, 12 steps) on 4 vCPUs (AMD EPYC).", "r²SCAN single point with band energies (8 atoms, 324 k-points, bands at 128 k-points): 31 s on 4 vCPUs (AMD EPYC).", "r²SCAN single point with density of states (8 atoms, 147 k-points, 1,176-point k-mesh for the density of states): 17 s on 4 vCPUs (AMD EPYC).", "r²SCAN+SOC single point with density of states (8 atoms, 147 k-points, 1,176-point k-mesh for the density of states): 16 s on 16 vCPUs (AMD EPYC).", "Together these used 15 vCPU-minutes."]}}